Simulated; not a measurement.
{"formula": "NiAlS2", "space_group": "I2_12_12_1", "property": "electronic permittivity and Born charges", "method": {"name": "HSE06 perturbation theory, with the ions held, on the structure from r²SCAN, in its magnetic order and averaged over that order's domains", "program": "dft", "known_error": "In our tests of HSE06 on 15 magnetic insulators, beside four in which it gave no value or didn't finish, the electronic permittivity was typically 6% from the measured one, and no crystal's mean error was much over 10%, except in two compounds of Eu, whose values were 20 and 51% too high."}, "notes": ["The indices and the reflectance, at normal incidence, hold well below the gap and above the vibrations, and the polarisability is by Clausius and Mossotti's relation. A single permittivity is a mean over directions, and the single index and the reflectance follow from the mean electronic permittivity. The principal indices are listed lowest first, and the birefringence is their spread.", "Tensors have x along a and y in the plane of a and b, and a Born tensor is that of the atom at its site's listed position, with a row for each direction of the field. An element's sites are numbered in the structure's order.", "The structure's stability wasn't tested in HSE06.", "The remaining notes are on the crystal's structure and ground state.", "r²SCAN's large moments can open a gap in a chalcogenide or pnictide of Fe, Co or Ni that is really a metal, as FeSe is, though a real gap may also be over twice as wide.", "r²SCAN can choose the wrong magnetic order, or give one to a crystal that really has none."], "caution": "Some of these results are doubtful; see the notes after them.", "values": {"electronic_permittivity": 6.37, "refractive_index": 2.52, "principal_refractive_indices": [2.514, 2.519, 2.537], "birefringence": 0.023, "reflectance_below_the_gap": 0.187, "electronic_polarisability_Å3_per_formula_unit": 10.9, "electronic_permittivity_tensor": [[6.44, 0, 0], [0, 6.35, 0], [0, 0, 6.32]], "born_charges_e": [{"site": "Ni", "mean": 0.34, "tensor": [[0.33, 0.03, 0], [0.04, 0.32, 0], [0, 0, 0.37]]}, {"site": "Al", "mean": 2.68, "tensor": [[2.59, -0.02, 0], [-0.04, 2.77, 0], [0, 0, 2.67]]}, {"site": "S1", "mean": -1.53, "tensor": [[-1.44, 0, 0], [0, -1.71, -0.51], [0, -0.64, -1.44]]}, {"site": "S2", "mean": -1.49, "tensor": [[-1.47, 0, -0.73], [0, -1.39, 0], [-0.68, 0, -1.6]]}]}, "structure": {"cell": {"a": 5.114, "b": 5.395, "c": 10.299}, "sites": [["Ni", "4c", 0, 0.25, 0.112], ["Al", "4c", 0, 0.25, 0.6289], ["S", "4a", 0.7606, 0, 0.25], ["S", "4b", 0.25, 0.9901, 0]], "relaxed_in": "r²SCAN", "starting_structure": "a calculated one from the Alexandria database"}, "ground_state": {"method": "r²SCAN", "program": "dft", "energy_above_hull_meV_per_atom": 52, "magnetic_order": "ferromagnetic"}, "notes_on_the_results": {"notes": ["Where the gap without exact exchange is narrow or closed, as it is here, HSE06's electronic permittivity can be far off.", "The remaining notes are on the crystal's structure and ground state.", "The crystal's relaxation began in space group I-42d with 8 atoms in the primitive cell, and didn't keep that symmetry."]}, "run_times": {"this_property": ["HSE06 single point (8 atoms, 60 k-points, spin-polarised): 39 s on 16 vCPUs (Intel Xeon).", "HSE06 DFPT permittivity and Born charges with their ground state (8 atoms, 60 k-points, further k-points of its own for the field's response, spin-polarised): 5.8 min on 32 vCPUs (Intel Xeon).", "Together these used 3.3 vCPU-hours."]}}